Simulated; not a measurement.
{"formula": "NaF", "space_group": "Fm-3m", "property": "the electronic and static permittivities, Born charges and optical vibrations at Γ", "method": {"name": "the dielectric response, starting from the crystal as relaxed in PBEsol", "program": "our DFT code", "run_in": "PBEsol", "as_run": ["Our DFT code calculated the response to a field and the vibrations at Γ by perturbation theory in PBEsol, for the relaxed crystal."], "by_quantity": ["birefringence: PBEsol, of the electrons alone, at long wavelengths; in size", "refractive index: PBEsol, of the electrons alone, at long wavelengths"], "in_general": "Perturbation theory gives the electronic permittivity and, except in most magnets, the Born charges. Where it can't take the ground state's functional, another stands in. Harmonic vibrations give the ions' part. Against measurements, r²SCAN's electronic permittivity was typically 5% off (HSE06's 2%), at worst 31% high or 66% low, and the top frequency 3%. Across 120 crystals, r²SCAN's static permittivity was typically 4% off below 20, and 21% above. Our DFT code gives the electrons' response and force constants. A repeat uses VASP. Our own scripts take slopes where runs give only forces or Berry phases, impose symmetry and sum rules, find the modes, and apply Gonze and Lee's formulas."}, "notes": ["Our DFT code calculated the response to a field and the vibrations at Γ by perturbation theory in PBEsol, for the relaxed crystal."], "structure": {"cell": {"a": 4.628}, "sites": [["Na", "4a", 0, 0, 0], ["F", "4b", 0.5, 0.5, 0.5]], "relaxed_in": "PBEsol", "starting_structure": "a measured one from the Crystallography Open Database"}, "values": {"electronic_permittivity": 1.9, "static_permittivity": 5.3, "refractive_index": 1.377, "birefringence": 0, "lowest_optical_vibration_at_Γ_in_cm⁻¹": 240, "highest_vibration_at_Γ_without_the_longitudinal_shift_in_cm⁻¹": 240, "highest_vibration_at_Γ_with_the_longitudinal_shift_in_cm⁻¹": 401}, "notes_on_the_results": {"notes": ["Electronic permittivity ε∞, with the ions held: 1.90. Well below the gap and above the vibrations, the mean gives a refractive index of 1.377.", "Born charges in e, as means over directions: Na +1.01, F −1.01.", "Static permittivity, with the ions free and the cell held: 5.29. The ions' part comes from the vibration at 240 cm⁻¹, whose kinetic energy is 55% F and 45% Na.", "Optical vibrations at Γ, without the longitudinal shift, in cm⁻¹: 240* (×3). Those marked * are infrared-active. With the field that a long polar wave brings, the highest frequency in any direction is 401 cm⁻¹."]}, "run_times": {"this_calculation": ["Our DFT code, PBEsol DFPT Γ-point phonons, permittivity and Born charges with their ground state (2 atoms, 7×7×7 k-mesh): 2 s on 4 vCPUs (Intel Xeon)."]}}